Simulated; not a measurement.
{"formula": "Pt2Ag5", "space_group": "C2/m", "property": "plasma frequency and Fermi velocity", "method": {"name": "r²SCAN", "program": "The DFT code and BoltzTraP2 26.3.1", "known_error": "In our tests on 28 metals, its plasma frequencies missed the measured ones by 13% in the median and were mostly too high, most of all in the magnets Fe and FeSn, at 1.7 and 2.6 times the measured."}, "notes": ["BoltzTraP2 interpolated the bands from 11089 irreducible k-points. The sums over the Fermi surface are at 300 K, without spin–orbit coupling. The plasma frequency is Drude's, unscreened. All electrons are taken to have one mean free path λ, which isn't calculated. Correlations that make electrons heavier are left out."], "values": {"plasma_frequency_eV": 5.29, "rms_fermi_velocity_1e5_m_per_s": 8.25, "resistivity_times_mean_free_path_1e-16_ohm_m2": 15.4, "lowest_plasma_frequency_eV": 4.92, "highest_plasma_frequency_eV": 5.74, "resistivity_times_mean_free_path_along_best_axis_1e-16_ohm_m2": 14.3, "resistivity_times_mean_free_path_along_worst_axis_1e-16_ohm_m2": 16.8}, "structure": {"cell": {"a": 9.111, "b": 4.074, "c": 6.298, "beta": 96.91}, "sites": [["Pt", "4i", 0.2825, 0, 0.8633], ["Ag", "2a", 0, 0, 0], ["Ag", "4i", 0.1463, 0, 0.4285], ["Ag", "4i", 0.4311, 0, 0.2833]], "relaxed_in": "r²SCAN", "starting_structure": "a calculated one from the Alexandria database"}, "ground_state": {"method": "r²SCAN", "program": "dft", "energy_above_hull_meV_per_atom": 39, "magnetic_order": "none"}, "notes_on_the_results": {"notes": ["The plasma frequency is 5.74 eV normal to the bc plane, 5.17 along b and 4.92 along c, with a root mean square of 5.29. On their own k-mesh, these sums have 0.26 states per eV and atom at the Fermi level.", "The resistivity times λ is 14.3 × 10⁻¹⁶ Ω m² along a, 15.3 along b and 16.8 normal to the ab plane, with a harmonic mean of 15.4."]}, "run_times": {"this_property": ["r²SCAN single point with band energies, 20 runs (7 atoms, 400 k-points): from 8 s (bands at 205 k-points) to 21 s (bands at 1,232 k-points) on 16 vCPUs (AMD EPYC), summing to 5.3 min.", "BoltzTraP2, band interpolation and Boltzmann transport, 3 runs (7 atoms, 4 bands): from 8 s (205 irreducible k-points) to 14 s (1,411 irreducible k-points) on 4 vCPUs (AMD EPYC), summing to 30 s.", "BoltzTraP2, band interpolation and Boltzmann transport, 2 runs (7 atoms, 4 bands): 38 s (3,784 irreducible k-points) and 5.5 min (11,089 irreducible k-points) on 32 vCPUs (Intel Xeon).", "Together these used 4.7 vCPU-hours."]}}